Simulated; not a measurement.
{"formula": "V4MoMn5", "space_group": "P4/mmm", "property": "magnetic moments under pressure", "method": {"name": "r²SCAN, from cells of slightly less and more volume with the shape and atoms relaxed, at 0 K", "program": "dft", "known_error": "In our tests of r²SCAN on three strongly magnetic metals, the net moment's fall with pressure was within 12% of the measured one in two of them, but three times too small in YFe₂, and in 29 crystals whose d ln m/d ln V was 1 or more, another meta-GGA found no magnetic order in half, and typically differed by a factor of two in the rest."}, "notes": ["r²SCAN can give V, Cr or Mn moments that are too large, or that the real metal lacks, and may then make it far too soft. In one test, on ten metals in which a third or more of the atoms were of those elements and had at least 1 μB, three bulk moduli were 24 to 43% below the measured ones, and the rest within 18%.", "The remaining notes are on the crystal's structure and ground state.", "r²SCAN can give a metal moments that are too large, or that the real one lacks, and can choose the wrong order.", "r²SCAN's large moments on V made several metals' volumes over 5% too large in our tests."], "values": {"log_moment_slope_with_log_volume": 2.15, "hydrostatic_bulk_modulus_GPa": 95.8}, "structure": {"cell": {"a": 2.97, "c": 15.155}, "sites": [["V", "2g", 0, 0, 0.2036], ["V", "2g", 0, 0, 0.4012], ["Mo", "1a", 0, 0, 0], ["Mn", "1d", 0.5, 0.5, 0.5], ["Mn", "2h", 0.5, 0.5, 0.1065], ["Mn", "2h", 0.5, 0.5, 0.3031]], "relaxed_in": "r²SCAN", "starting_structure": "a calculated one from the Alexandria database"}, "ground_state": {"method": "r²SCAN", "program": "dft", "energy_above_hull_meV_per_atom": 52, "magnetic_order": "ferrimagnetic"}, "notes_on_the_results": {"notes": ["With 2% less and more volume (steps of 0.02 in ln V), and the shape and atoms relaxed, in the same magnetic order, the pressure changes by +2.01 and −1.82 GPa, which is a bulk modulus of 95.8 GPa. Each 1% of volume changes a by 0.38% and c by 0.25%.", "The integral of the spin density's size, which is 2.44 μB per atom, changes by −4.42% when squeezed and by +4.20% when stretched, so d ln m/d ln V is 2.15. The net moment changes by −0.022 and +0.008 μB per formula unit."]}, "run_times": {"this_property": ["r²SCAN relaxation in a fixed cell, 5 runs (10 atoms, 676 k-points, spin-polarised): from 14 s (1 step) to 67 s (4 steps) on 16 vCPUs, summing to 2.7 min."]}}